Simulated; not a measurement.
{"series": "Permittivity and gap: a (100) superlattice of rutile TiO₂ and SnO₂, stress-free", "what_changes": "the number of planes of each", "about": "These values are gathered from the members' own records, and the series may have further members that aren't given here. A pair of members is compared in the methods that have both. The methods disagree on it if two put it in opposite orders, each by more than any stated margin, and it's otherwise too close to tell if one is within that margin. Signs are counted likewise. A percentage is null where the mean size is within the margin. Agreement between methods doesn't show that they're right.", "quantities": [{"quantity": "1000 over the mean static permittivity", "methods_and_checks": [{"for": ["TiO₂ alone"], "about": "DFT in VASP at 0 K, in small ordered cells, from structures that the learned potential PET-MAD proposed. Each functional has its own relaxations. A ferroelectric cell's permittivity is that of one frozen domain. So a dopant or strain that makes it more polar can lower it here, and yet raise it at room temperature, by bringing the Curie point nearer. No such permittivity has a check against measurements. Of the checks against measurements that bear on such cells, r²SCAN+rVV10 passed 1 and missed 2, as the members' records say. Undoped rutile TiO₂ is much too soft here. Its permittivity in r²SCAN+rVV10 is about 270 along a and 440 along c, against a measured 90 and 167 at room temperature, and 115 and 251 at 4 K (Samara and Peercy). So it probably turns polar too readily with strain or dopants. In PBEsol even the stress-free crystal distorts, by its vibration at (½, ½, ¼), which the real one doesn't."}, {"for": ["7 and 1", "5 and 1", "3 and 1", "2 and 1", "1 and 1", "2 and 2", "3 and 3", "1 and 3"], "about": "DFT in VASP at 0 K, in small ordered cells, from structures that the learned potential PET-MAD proposed. Each functional has its own relaxations. A ferroelectric cell's permittivity is that of one frozen domain. So a dopant or strain that makes it more polar can lower it here, and yet raise it at room temperature, by bringing the Curie point nearer. No such permittivity has a check against measurements. Of the checks against measurements that bear on such cells, r²SCAN+rVV10 passed 1 and missed 2, as the members' records say. None was of a superlattice. Undoped rutile TiO₂ is much too soft here. Its permittivity in r²SCAN+rVV10 is about 270 along a and 440 along c, against a measured 90 and 167 at room temperature, and 115 and 251 at 4 K (Samara and Peercy). So it probably turns polar too readily with strain or dopants. In PBEsol even the stress-free crystal distorts, by its vibration at (½, ½, ¼), which the real one doesn't."}], "agreement": {"margin": 0.6, "all methods": {"on_each_pair's_order": {"agree": 27, "disagree": 8, "too_close_to_tell": 1}}}}, {"quantity": "the gap, in eV", "methods_and_checks": [{"for": ["TiO₂ alone"], "about": "DFT in VASP at 0 K, in small ordered cells, from structures that the learned potential PET-MAD proposed. Each functional has its own relaxations, but for the hybrids and any G₀W₀, which are on the r²SCAN+rVV10 structures. Of the checks against measurements that bear on such cells, HSE06 passed 1 and missed none, as the members' records say."}, {"for": ["7 and 1", "5 and 1", "3 and 1", "2 and 1", "1 and 1", "2 and 2", "3 and 3", "1 and 3"], "about": "DFT in VASP at 0 K, in small ordered cells, from structures that the learned potential PET-MAD proposed. Each functional has its own relaxations, but for the hybrids and any G₀W₀, which are on the r²SCAN+rVV10 structures. Of the checks against measurements that bear on such cells, HSE06 passed 1 and missed none, as the members' records say. None was of a superlattice."}], "agreement": {"margin": 0.02, "all methods": {"on_each_pair's_order": {"agree": 13, "disagree": 14, "too_close_to_tell": 9}}}}, {"quantity": "1000 over the static permittivity normal to the layers", "methods_and_checks": ["DFT in VASP at 0 K, in small ordered cells, from structures that the learned potential PET-MAD proposed. Each functional has its own relaxations. A ferroelectric cell's permittivity is that of one frozen domain. So a dopant or strain that makes it more polar can lower it here, and yet raise it at room temperature, by bringing the Curie point nearer. No such permittivity has a check against measurements. Of the checks against measurements that bear on such cells, r²SCAN+rVV10 passed 1 and missed 2, as the members' records say. None was of a superlattice. Undoped rutile TiO₂ is much too soft here. Its permittivity in r²SCAN+rVV10 is about 270 along a and 440 along c, against a measured 90 and 167 at room temperature, and 115 and 251 at 4 K (Samara and Peercy). So it probably turns polar too readily with strain or dopants. In PBEsol even the stress-free crystal distorts, by its vibration at (½, ½, ¼), which the real one doesn't."], "agreement": {"margin": 0.6, "all methods": {"on_each_pair's_order": {"agree": 27, "disagree": 0, "too_close_to_tell": 1}}}}, {"quantity": "the permittivity between fields of ±1 MV/cm normal to the layers", "methods_and_checks": ["DFT in VASP at 0 K, in small ordered cells, from structures that the learned potential PET-MAD proposed. Each functional has its own relaxations. Of the checks against measurements that bear on such cells, r²SCAN+rVV10 passed none and missed 1, as the members' records say. None was of a superlattice."], "agreement": {"margin": 2.0, "all methods": {"on_each_pair's_order": {"agree": 25, "disagree": 0, "too_close_to_tell": 3}}}}]}